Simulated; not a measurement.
{"formula": "CaGe4O9", "space_group": "C2", "property": "point defect", "of": {"defect": "F on O's site", "site": ["O", "4c", 0.2218, 0.6731, 0.4023]}, "method": {"name": "r²SCAN supercell at one k-point, searched from several starting structures in PBEsol, corrected for its size, and set against HSE06's band edges", "program": "VASP 6.6.1, with our DFT code for the band edges and the permittivity, and pydefect 0.10.1 for the correction", "known_error": "Twenty donors' levels were 0.15 eV from measured ones on average, but the seven deeper than 0.1 eV were 0.4 off and the worst 1.4; formation energies were 0.5 eV off for Schottky and Frenkel pairs, nearly all in halides, and a like calculation of neutral oxygen vacancies was 0.8 eV off."}, "notes": ["The remaining notes are on the crystal's structure and ground state.", "The gap in r²SCAN is typically 20 to 30% too narrow, by our tests."], "structure": {"cell": {"a": 7.208, "b": 11.119, "c": 4.715, "beta": 116.13}, "sites": [["Ca", "2a", 0, 0, 0], ["Ge", "2a", 0, 0.6865, 0], ["Ge", "2b", 0, 0.5105, 0.5], ["Ge", "4c", 0.2249, 0.286, 0.3173], ["O", "2a", 0, 0.2295, 0], ["O", "4c", 0.1051, 0.8168, 0.8467], ["O", "4c", 0.1441, 0.5718, 0.8755], ["O", "4c", 0.2017, 0.4211, 0.4918], ["O", "4c", 0.2218, 0.6731, 0.4023]], "relaxed_in": "r²SCAN", "starting_structure": "a calculated one from the Open Quantum Materials Database"}, "values": {"host_band_gap_eV": 5.17, "stable_charges": [1, -1], "transition_levels": [{"charges": "+1/-1", "above_valence_band_eV": 3.87, "below_conduction_band_eV": 1.3}], "formation_energy_with_fermi_level_at_valence_band_top_eV": {"+1": -2.38, "-1": 5.36}, "formation_energy_with_fermi_level_in_mid_gap_eV": 0.2, "growth_for_these_energies": {"favours_the_defect": "most", "chemical_potentials_from_elements_at_0_K_eV": {"F": -4.04, "O": -2.73}, "in_equilibrium_with": ["the phases into which the crystal would decompose, in its place", "elemental Ge", "solid GeO₂ from the Materials Project", "solid CaGe₂O₅ from the Materials Project", "solid CaF₂ from the Materials Project"]}}, "ground_state": {"method": "r²SCAN", "program": "our DFT code", "energy_above_hull_meV_per_atom": 27, "magnetic_order": "none"}, "notes_on_the_results": {"notes": ["Charges from +1 to −1 were calculated, in a supercell of 70 atoms whose images lie 10.1 Å apart. There, at one mean-value k-point, away from Γ, VASP relaxed 14 defect structures with PBEsol, and then, with r²SCAN, the best at each charge that the defect held. A relaxation stops, often at its first step in the second functional, once it is predicted to gain under 4 meV more in the first or 8 meV in the second, and that gain is counted. One that runs out of steps may have up to 50 meV left. The size correction (after Kumagai and Oba) uses a static permittivity of 11.2 to 12.0 by axis. Of three sites it is on the one that is lowest at a charge of +1, by 0.13 and 0.33 eV in PBEsol. Its other charges were started only there, and on another site its levels may differ. Of the five sites that O has, only three were calculated.", "Aligned by the mean electrostatic potential, HSE06's valence-band top lies 0.84 eV below r²SCAN's, and its conduction-band bottom 0.33 eV above r²SCAN's, whose gap is 4.00 eV with the supercell's settings. Unless it is said below, a deep level stays put while those edges move, so its depth changes by that edge's shift.", "The level (+1/−1) takes more than one electron at once (negative U), and there the charge 0 lies 0.35 eV higher with its electron self-trapped (and its self-interaction taken out).", "At a charge of +1, it has 2 Ge at 1.82 to 2.15 Å, where O had 2 Ge at 1.74 to 1.87 Å, and lies 0.3 Å off the site. At a charge of −1, it has 2 Ca at 2.15 to 2.20 Å, where O had 2 Ge at 1.74 to 1.87 Å (of which 2 Ge are now 2.95 to 3.47 Å away), and lies 2.1 Å off the site.", "These energies put the crystal 27 meV per atom above its competing phases of other formulas, which is within the functional's error, so it is taken as level with them, which narrows the chemical potentials' range or fixes them.", "The following capture's numbers are only for information, and aren't settled, since one of its two states is never stable. At a charge of 0 the defect can capture a hole from the valence-band top, which frees 4.22 eV. The atoms then move, by 5.2 amu^½ Å in mass-weighted distance, and give 2.24 eV to phonons, so the emission peaks at 1.98 eV. Of that relaxation, 0.43 eV is the correction for the cell's size, mostly for the ions' polarisation beyond it. The motion and its forces are only those within the cell. By the forces that set off that motion, the phonons' mean energy is 54 meV, and so the Huang–Rhys factor is 41. That makes the band 0.82 eV wide at half its height in the cold, and 0.93 eV at 300 K. The two states' parabolas cross 0.44 eV up, which is the classical barrier to capture without light. Any error in HSE06's gap passes into these energies. This capture is at the level (+1/0), 4.22 eV above the valence-band top and 0.95 eV below the conduction-band bottom. That isn't among the levels above, since the state at a charge of 0 misses being stable by 0.35 eV where it comes nearest. In that state the electron traps itself. 36% of its orbital is on one Ge, with 42% in all on two O nearby. The Ge's 3 bonds to O, of 1.74 Å, lengthen by between 0.05 and 0.14 Å, and its bond to F, of 1.82 Å, lengthens by 0.10 Å. The Ge moves 0.37 Å relative to those neighbours.", "With the Fermi level at the valence-band top, the formation energy is 1.84 eV at a charge of 0. By these runs that charge is never stable.", "F₂ and O₂ are taken as no richer than at 1000 K and 1 bar, and all else is at 0 K. With the Fermi level less than 2.38 eV above the valence-band top its energy is below zero, so it would form until it had pushed the Fermi level back.", "At a charge of −1 it has moved so far that it is really an interstitial beside a vacancy. Only the nearest neighbours are listed, so longer bonds may be left out. HSE06 often makes so wide a gap too narrow, by a few tenths of an eV or, in the widest, by over 2 eV, so levels may lie further from one edge or both than is given, and one just inside the true gap may be missed. The edges' error also passes into the formation energies of charged states, and of those with a shallow or localised carrier."]}, "run_times": {"this_property": ["Our DFT code, r²SCAN single point (14 atoms, 60 k-points): 13 s on 4 vCPUs (AMD EPYC).", "Our DFT code, HSE06 single point with band energies (14 atoms, 36 k-points, bands at 3 k-points): 48 s on 16 vCPUs (AMD EPYC).", "Our DFT code, r²SCAN single point with band energies (14 atoms, 105 k-points, bands at 4 k-points): 20 s on 4 vCPUs (AMD EPYC).", "Our DFT code, r²SCAN DFPT Γ-point phonons, permittivity and Born charges with their ground state (14 atoms, 60 k-points, further k-points of its own for the field's response): 36 s on 16 vCPUs (AMD EPYC).", "pydefect, finite-size charge corrections, 19 runs: 2 to 3 s each on 4 vCPUs (AMD EPYC), summing to 40 s.", "Its runs, timed or not, include those on the perfect crystal, and any on an element, but not those behind its hull of competing phases."]}}